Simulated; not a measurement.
{"formula": "In2Se", "space_group": "Pnnm", "property": "surface energy and work function", "of": {"face": "(0 1 0)", "termination": "In, with Se at 0.93 Å beneath it as cut"}, "method": {"name": "r²SCAN+rVV10 on a slab", "program": "dft", "known_error": "In our r²SCAN tests, work functions were 0.2 eV too low on average and up to 0.7 (37 faces of 16 crystals), and five elements' mean surface energies within 21% of measurement; compounds' are untested."}, "notes": ["The surface stress is rough: in our test on one face of a metal, it went from 0.8 to 1.9 N/m with the mesh and the thickness.", "The cut breaks 9.1 In–In (3.12 Å) and 4.6 In–Se (3.08 Å) bonds per nm², for the two new faces together.", "The slab is bare and stoichiometric. A learned potential (PET-OMat) chose its cut and starting positions, from which r²SCAN+rVV10 relaxed it. A reconstruction may have been missed, and no other thickness was tried."], "caution": "Some of these results are doubtful; see the notes after them.", "values": {"surface_energy_J_per_m2": 0.39, "work_function_eV": 4.15, "tensile_surface_stress_averaged_over_directions_N_per_m": 0.2, "outer_atoms_move_out_from_slab_middle_A": {"In": 0.16}}, "structure": {"cell": {"a": 11.355, "b": 15.185, "c": 3.867}, "sites": [["In", "4g", 0.0886, 0.1136, 0], ["In", "4g", 0.1845, 0.4791, 0], ["In", "4g", 0.2573, 0.7481, 0], ["In", "4g", 0.3943, 0.1291, 0], ["Se", "4g", 0.0687, 0.3192, 0], ["Se", "4g", 0.1576, 0.9176, 0]], "relaxed_in": "r²SCAN+rVV10", "starting_structure": "a calculated one from the Materials Project", "slab": {"atoms": 24, "thickness_A": 15.2, "surface_cell": {"a": 3.87, "b": 11.36, "gamma": 90.0}}}, "ground_state": {"method": "r²SCAN+rVV10", "program": "dft", "energy_above_hull_meV_per_atom": 124, "magnetic_order": "none"}, "notes_on_the_results": {"notes": ["The atoms of so soft a crystal can stay where the learned potential left them, with forces under the limit, so the outer atoms' moves are unsure.", "Another cut of this face gives 0.33 J/m².", "The remaining notes are on the crystal's structure and ground state.", "Another structure of this formula, one from Alexandria in space group P-3m1, lies 75 meV per atom below the crystal."]}, "run_times": {"this_property": ["The learned potential PET-OMat, first guess at the structure, which DFT may not use (24 atoms): 17 s on 4 vCPUs (AMD EPYC).", "The learned potential PET-OMat, screening and relaxations of candidate slabs, 4 runs: from 99 s (at most 112 atoms, 1 face) to 9.3 min (at most 112 atoms, 12 faces) on 16 vCPUs (AMD EPYC), summing to 19 min.", "r²SCAN+rVV10 relaxation in a fixed cell, 6 runs (cell with vacuum): from 42 s (24 atoms, 30 k-points, 5 steps) to 4.0 min (48 atoms, 20 k-points, 11 steps) on 16 vCPUs (AMD EPYC), summing to 13 min.", "r²SCAN+rVV10 single point, 9 runs: from 38 s (24 atoms, 70 k-points, cell with vacuum) to 88 s (48 atoms, 42 k-points, cell with vacuum) on 16 vCPUs (AMD EPYC), summing to 9.1 min.", "Together these used 11 vCPU-hours.", "These runs were for 6 cuts of its faces together."]}}